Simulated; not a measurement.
{"formula": "Pd15AlSn4", "space_group": "P4/mmm", "property": "electric field gradients and quadrupole couplings", "method": {"name": "r²SCAN", "program": "our DFT code", "known_error": "In our tests on 74 crystals, 83 quadrupole couplings of various elements lay typically 10% from the measured ones, and within 25% four times in five, though small ones can be far off."}, "notes": ["The gradients are for atoms at rest. Vzz is the tensor's principal value of largest size. A coupling is the size of eQVzz/h, for the isotope's tabulated quadrupole moment Q (Stone, IAEA, INDC(NDS)-0833, 2021). A site's number counts its element's sites in the structure's order.", "Spin–orbit coupling is left out, which can move the gradients at and beside Sn. In our tests it moved some heavy elements' by next to nothing, and Bi's in Bi₂Se₃ by over half."], "caution": "Some of these results are doubtful; see the notes after them.", "values": {"sites": {"Pd1": {"Vzz_1e21_V_per_m2": -5.1, "asymmetry": 0.0, "isotope": "105Pd", "quadrupole_coupling_size_MHz": 81.4, "highest_NQR_line_MHz": 24.4}, "Pd2": {"Vzz_1e21_V_per_m2": -7.99, "asymmetry": 0.04, "isotope": "105Pd", "quadrupole_coupling_size_MHz": 128, "highest_NQR_line_MHz": 38.3}, "Pd3": {"Vzz_1e21_V_per_m2": -7.53, "asymmetry": 0.0, "isotope": "105Pd", "quadrupole_coupling_size_MHz": 120, "highest_NQR_line_MHz": 36.0}, "Pd4": {"Vzz_1e21_V_per_m2": -8.0, "asymmetry": 0.0, "isotope": "105Pd", "quadrupole_coupling_size_MHz": 128, "highest_NQR_line_MHz": 38.3}, "Pd5": {"Vzz_1e21_V_per_m2": -6.67, "asymmetry": 0.05, "isotope": "105Pd", "quadrupole_coupling_size_MHz": 107, "highest_NQR_line_MHz": 31.9}, "Pd6": {"Vzz_1e21_V_per_m2": -8.05, "asymmetry": 0.07, "isotope": "105Pd", "quadrupole_coupling_size_MHz": 129, "highest_NQR_line_MHz": 38.5}, "Al": {"Vzz_1e21_V_per_m2": -0.06, "asymmetry": 0.0, "Vzz_axis": "along c", "isotope": "27Al", "quadrupole_coupling_size_MHz": 0.198, "highest_NQR_line_MHz": 0.059}, "Sn1": {"Vzz_1e21_V_per_m2": 0.84, "asymmetry": 0.0}, "Sn2": {"Vzz_1e21_V_per_m2": null}}}, "structure": {"cell": {"a": 3.984, "c": 19.809}, "sites": [["Pd", "1a", 0, 0, 0], ["Pd", "2e", 0, 0.5, 0.5], ["Pd", "2g", 0, 0, 0.196], ["Pd", "2g", 0, 0, 0.3986], ["Pd", "4i", 0, 0.5, 0.0937], ["Pd", "4i", 0, 0.5, 0.2971], ["Al", "1c", 0.5, 0.5, 0], ["Sn", "2h", 0.5, 0.5, 0.1947], ["Sn", "2h", 0.5, 0.5, 0.3982]], "relaxed_in": "r²SCAN", "starting_structure": "a calculated one from the Alexandria database"}, "ground_state": {"method": "r²SCAN", "program": "our DFT code", "energy_above_hull_meV_per_atom": 15, "magnetic_order": "none"}, "notes_on_the_results": {"notes": ["In 10²¹ V/m², Vzz comes out as −0.09 (asymmetry 0.00) at Sn2. That isn't given as a value, since it changes much with the k-points.", "By Löwdin's projections, Al's p orbital along the axis of Vzz holds 0.67 electrons, and the two across it 0.68 each on average. These counts move charge from anions to cations, so they compare only between sites with like neighbours, and to about 0.03 electron. In our tests an imbalance of under 0.2 electron followed the gradient poorly.", "The gradient at Pd1, Pd2, Pd3, Pd4, Pd5 and Pd6 is what is left of large parts that cancel. In our repeats of gradients over 0.3 × 10²¹ V/m² that passed our other checks, our DFT code's and VASP's sizes differed by over a quarter at 3 of 36 sites of Pd and 12 of 55 of Pt.", "At Pd1, Pd2, Pd3, Pd4, Pd5, Pd6 and Sn1, a coarser mesh of k-points may change the gradient by up to a quarter, or by 0.04 × 10²¹ V/m² where it is small."]}, "run_times": {"this_property": ["Our DFT code, r²SCAN single point with electric field gradients, 2 runs (20 atoms): 19 s (324 k-points) and 52 s (576 k-points) on 16 vCPUs (Intel Xeon).", "Our DFT code, r²SCAN single point (20 atoms, 676 k-points): 72 s on 16 vCPUs (Intel Xeon).", "Together these used 38 vCPU-minutes."]}}